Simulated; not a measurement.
{"formula": "Nb2W5Mo5", "space_group": "C2/m", "property": "orbital make-up of the electronic states", "method": {"name": "r²SCAN, with Löwdin's projections of the states", "program": "our DFT code", "known_error": "In our tests on 61 crystals, our DFT code and VASP agreed within 0.05 eV on a centre and 1 point on a share nine times in ten, but another choice of orbitals often changes a share by 10 to 60% of itself, and typically moves a centre by 0.1 eV, or by 0.3 for an early metal's d and 0.7 for a metal's p."}, "notes": ["Our DFT code projects the states on free atoms' orbitals, made orthogonal by Löwdin's method, and our own script averages over energy, so counts and shares are approximate.", "A shell's centre is the mean energy of the middle 80% of its filled states, over all its element's atoms, and its marks are the means around their 10% and 90% points. Its count includes its share of the bonds, so a formally empty shell has one too.", "Energies are from the Fermi level, and states are counted down to −17 eV. A shell may have gaps between its marks, so its centre is a mean and needn't be a level. Weight in a distant band can pull a mark far out, and the centre too.", "Densities of states are of both spins, and are converged to about 5%, except beside narrow peaks and in dips. Those at the Fermi level are averaged over about 0.1 eV, so beside a steep edge they take in its tail.", "The rest of the states lies in shells that aren't named, such as most elements' outer s, or in no orbital, as between the atoms. Most metals' empty p shells aren't projected on, so their neighbours' counts and shares take in part of that weight.", "These states are calculated without spin–orbit coupling, which would split W 5d."], "values": {"filled_shells": {"Nb 4d": {"electrons_per_atom": 4.2, "centre_eV": -2.68, "lower_mark_eV": -4.9, "upper_mark_eV": -0.9}, "W 5d": {"electrons_per_atom": 4.9, "centre_eV": -2.82, "lower_mark_eV": -4.7, "upper_mark_eV": -1.1}, "Mo 4d": {"electrons_per_atom": 5.2, "centre_eV": -2.77, "lower_mark_eV": -4.8, "upper_mark_eV": -1.1}}, "states_at_the_fermi_level_per_eV_per_atom": 0.43, "mean_states_per_eV_per_atom_in_ranges_from_the_fermi_level": {"−1.5 to 0 eV": 0.74, "−0.3 to 0 eV": 0.41, "0 to 0.3 eV": 0.42, "0 to 1.5 eV": 0.67}, "shares_at_the_fermi_level_percent": {"Mo 4d": 35, "W 5d": 32, "Nb 4d": 14, "the rest": 18}, "states_at_the_fermi_level_per_eV_per_atom_of_its_element": {"Nb 4d": 0.37, "W 5d": 0.34, "Mo 4d": 0.37}}, "structure": {"cell": {"a": 9.546, "b": 4.495, "c": 9.532, "beta": 109.4}, "sites": [["Nb", "4i", 0.4167, 0, 0.7509], ["W", "2a", 0, 0, 0], ["W", "4i", 0.0858, 0, 0.7501], ["W", "4i", 0.1649, 0, 0.4985], ["Mo", "2d", 0, 0.5, 0.5], ["Mo", "4i", 0.251, 0, 0.2499], ["Mo", "4i", 0.3322, 0, 0.0013]], "relaxed_in": "r²SCAN", "starting_structure": "a calculated one from the Alexandria database"}, "ground_state": {"method": "r²SCAN", "program": "our DFT code", "energy_above_hull_meV_per_atom": 10, "magnetic_order": "none"}, "notes_on_the_results": {"notes": ["Within 1.5 eV of the Fermi level the density of states, per eV and atom and averaged over about 0.1 eV, is highest (1.59) at the lower end of that range. Within 1.5 eV of the Fermi level it is lowest (0.40) at −0.25 eV."]}, "run_times": {"this_property": ["Our DFT code, r²SCAN single point with density of states (12 atoms, 9×9×9 k-mesh, 17×17×17 k-mesh for the density of states): 2.4 min on 16 vCPUs (AMD EPYC)."]}}